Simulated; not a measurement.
{"formula": "Y3Cu2Si3", "space_group": "Cmcm", "property": "plasma frequency and Fermi velocity", "method": {"name": "r²SCAN", "program": "The DFT code and BoltzTraP2 26.3.1", "known_error": "In our tests on 28 metals, its plasma frequencies missed the measured ones by 13% in the median and were mostly too high, most of all in the magnets Fe and FeSn, at 1.7 and 2.6 times the measured."}, "notes": ["BoltzTraP2 interpolated the bands from 2285 irreducible k-points. The sums over the Fermi surface are at 300 K, without spin–orbit coupling. The plasma frequency is Drude's, unscreened. All electrons are taken to have one mean free path λ, which isn't calculated. Correlations that make electrons heavier are left out."], "values": {"plasma_frequency_eV": 2.4, "rms_fermi_velocity_1e5_m_per_s": 2.79, "resistivity_times_mean_free_path_1e-16_ohm_m2": 26.6, "lowest_plasma_frequency_eV": 1.85, "highest_plasma_frequency_eV": 2.73, "resistivity_times_mean_free_path_along_best_axis_1e-16_ohm_m2": 22.2, "resistivity_times_mean_free_path_along_worst_axis_1e-16_ohm_m2": 38.1}, "structure": {"cell": {"a": 4.06, "b": 10.551, "c": 14.651}, "sites": [["Y", "4c", 0, 0.0725, 0.25], ["Y", "8f", 0, 0.3596, 0.0958], ["Cu", "8f", 0, 0.3502, 0.617], ["Si", "4c", 0, 0.7873, 0.25], ["Si", "8f", 0, 0.0807, 0.0553]], "relaxed_in": "r²SCAN", "starting_structure": "a calculated one from the Alexandria database"}, "ground_state": {"method": "r²SCAN", "program": "dft", "energy_above_hull_meV_per_atom": 54, "magnetic_order": "none"}, "notes_on_the_results": {"notes": ["The plasma frequency is 2.73 eV along a, 2.52 along c and 1.85 along b, with a root mean square of 2.40. On their own k-mesh, these sums have 0.55 states per eV and atom at the Fermi level.", "The resistivity times λ is 22.2 × 10⁻¹⁶ Ω m² along a, 24.2 along c and 38.1 along b, with a harmonic mean of 26.6."]}, "run_times": {"this_property": ["r²SCAN single point with band energies, 11 runs (16 atoms, 160 k-points): from 14 s (bands at 60 k-points) to 45 s (bands at 761 k-points) on 16 vCPUs, summing to 6.3 min.", "BoltzTraP2, band interpolation and Boltzmann transport, 5 runs (16 atoms, 9 bands): from 3 s (60 irreducible k-points) to 25 s (2,285 irreducible k-points) on 4 vCPUs (Intel Xeon), summing to 40 s.", "Together these used 1.7 vCPU-hours."]}}